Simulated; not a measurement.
{"material": "In in Ag", "family": "solutes and stacking faults in silver and gold", "design": {"metal": "Ag", "solute": "In"}, "subject": "A solute's effect on the intrinsic stacking fault of an fcc metal", "method": "The DFT code: r²SCAN with PAW at 420 eV and Gaussian smearing of 0.2 eV, extrapolated to none. Periodic stacks of six close-packed layers of four atoms, with and without an intrinsic fault, have their atoms relaxed in a fixed cell, on a mesh of 15×15×5 k-points, or 17×17×6 in Cu. A solute's volume comes from the stress in a cube of 108 atoms, which the learned potential PET-OMat relaxes first. It has 6×6×6 k-points, or 3×3×3 where a solute off centre leaves too little symmetry, which moved three solutes' volumes by 0.3 to 0.8 Å³. Solutes from Ti to Co, Nb to Ru and Ta to Os are given a starting spin. If PET-OMat finds that a rattle lowers any stack with the solute, all four start from its rattled minima. Those stacks, and the ones with spin in Ag or Au, have 11×11×4 k-points, or 13×13×5 in Cu.", "check_against_measurements": {"summary": "Six pure metals' faults were compared with the medians of electron microscopy's values (among them Cockayne 1971, Stobbs 1971, Jenkins 1972, Carter 1977, Mills 1989 and Balk 2001), and the ratio between two of them was about 30% off. Five solutes' slopes were 1.6 mJ/m² off for each at.%, against 2.7 for predicting no change: Sn in Ag (Ruff 1967), and in Cu, where ours were all steeper, Al (Carter 1977 and others), Mn (Phil. Mag. A 56, 161, 1987), Zn (Howie 1961) and Ge (J. Phys. Soc. Japan 18 Suppl. II, 118, 1963), the last two being single alloys of 8 to 10 at.% that we set against other studies' pure Cu. A sixth, Mg in Al (Kritzinger 1967), whose measured change is within its own error, was missed by 36. Those slopes took the pure metal as the zero. After tests in thicker stacks the third layer replaced it, and the same five are then 0.95 mJ/m² off, which is no fresh test. Differences between solutes were tested only within Cu, while nothing checks a solute in Au or the added volume.", "properties": {"slope of the stacking-fault energy": {"bar": "missed, with an error of 1.6 mJ/m² on five solutes in Cu and Ag, which is just at the bar and beats the 2.7 of predicting no change, though counting an imprecise measurement in Al would make both about 15, and the slope's zero has since been changed", "least_change_taken_as_resolved": "2.4 mJ/m² per at.%"}}}, "limits": "All is at 0 K. The solute takes the place of a metal atom and lies at random, so it doesn't gather at the fault, and whether it would dissolve or precipitate isn't tested. Each solute has six images of itself two bond lengths away in its layer, with their spins parallel. The third layer is the slope's zero, which leaves out whatever the solute does from afar, as by swelling the lattice. For six solutes in Cu, five of them picked since their third layer lay far from the pure metal's value, stacks of twelve layers gave slopes within 1.0 mJ/m² of these with their own farthest layer as the zero, and within 2.6 with the pure metal as the zero. All four slopes that were checked in Cu were 0.4 to 1.2 mJ/m² too negative, so the sign of a slope smaller than that is unsure. A solute with spin starts from one state in each cell, and no lower one is sought. In the DFT code, another start lowered the unrelaxed stack with the solute beside the fault by 0.04 to 0.06 eV for Ti in Ag, by 0.02 for V in Au, and by under 0.01 for six other pairs. There 0.01 eV is 0.4 mJ/m² in the slope, so the sign of Ti's in Ag is unsure.", "values": [{"property": "volume that one dissolved atom adds", "value": 4.153, "unit": "Å³"}, {"property": "stacking-fault energy of the pure metal", "value": 18.212, "unit": "mJ/m²"}, {"property": "slope of the stacking-fault energy", "value": -1.37, "unit": "mJ/m² per at.%"}], "report": "Ag is fcc here, with a = 4.105 Å and a bulk modulus of 102 GPa.\nIn the grain, In (in place of one Ag, 12 neighbours at 2.93 Å and the next at 4.12) changes the volume by +4.15 Å³, or +24% of one Ag atom's. The learned potential PET-OMat relaxed that cell, and r²SCAN's forces on it were too small to ask for a further step.\nAt 0 K, the intrinsic stacking fault of pure Ag costs 18.2 mJ/m². With In as a quarter of the first, second or third layer from the fault, it costs 6.0, 13.1 or 18.1. In so thin a stack the solute's images can shift all three alike, so the third is taken as the zero. A random solution has the first two's differences from it on both sides of the fault, so each at.% changes the fault's energy by -1.37 mJ/m².", "cells": [{"cell": "clean grain", "dft_version": "0.2.0", "k_mesh": [6, 6, 6], "energy_eV": -821225.5032094361, "stress_GPa": [[0.0319, -0.0, 0.0], [-0.0, 0.0319, -0.0], [0.0, -0.0, 0.0319]], "total_site_moment_bohr_magnetons": 0.0, "start_made_by": "the ideal lattice", "start_angstrom": {"symbols": ["Ag", "Ag", "Ag", "Ag", "Ag", "Ag", "Ag", "Ag", "Ag", "Ag", "Ag", "Ag", "Ag", "Ag", "Ag", "Ag", "Ag", "Ag", "Ag", "Ag", "Ag", "Ag", "Ag", "Ag", "Ag", "Ag", "Ag", "Ag", "Ag", "Ag", "Ag", "Ag", "Ag", "Ag", "Ag", "Ag", "Ag", "Ag", "Ag", "Ag", "Ag", "Ag", "Ag", "Ag", "Ag", "Ag", "Ag", "Ag", "Ag", "Ag", "Ag", "Ag", "Ag", "Ag", "Ag", "Ag", "Ag", "Ag", "Ag", "Ag", "Ag", "Ag", "Ag", "Ag", "Ag", "Ag", "Ag", "Ag", "Ag", "Ag", "Ag", "Ag", "Ag", "Ag", "Ag", "Ag", "Ag", "Ag", "Ag", "Ag", "Ag", "Ag", "Ag", "Ag", "Ag", "Ag", "Ag", "Ag", "Ag", "Ag", "Ag", "Ag", "Ag", "Ag", "Ag", "Ag", "Ag", "Ag", "Ag", "Ag", "Ag", "Ag", "Ag", "Ag", "Ag", "Ag", "Ag", "Ag"], "cell": [[12.3144, 0.0, 0.0], [0.0, 12.3144, 0.0], [0.0, 0.0, 12.3144]], "positions": [[0.0, 0.0, 0.0], [0.0, 2.0524, 2.0524], [2.0524, 0.0, 2.0524], [2.0524, 2.0524, 0.0], [0.0, 0.0, 4.1048], [0.0, 2.0524, 6.1572], [2.0524, 0.0, 6.1572], [2.0524, 2.0524, 4.1048], [0.0, 0.0, 8.2096], [0.0, 2.0524, 10.262], [2.0524, 0.0, 10.262], [2.0524, 2.0524, 8.2096], [0.0, 4.1048, 0.0], [0.0, 6.1572, 2.0524], [2.0524, 4.1048, 2.0524], [2.0524, 6.1572, 0.0], [0.0, 4.1048, 4.1048], [0.0, 6.1572, 6.1572], [2.0524, 4.1048, 6.1572], [2.0524, 6.1572, 4.1048], [0.0, 4.1048, 8.2096], [0.0, 6.1572, 10.262], [2.0524, 4.1048, 10.262], [2.0524, 6.1572, 8.2096], [0.0, 8.2096, 0.0], [0.0, 10.262, 2.0524], [2.0524, 8.2096, 2.0524], [2.0524, 10.262, 0.0], [0.0, 8.2096, 4.1048], [0.0, 10.262, 6.1572], [2.0524, 8.2096, 6.1572], [2.0524, 10.262, 4.1048], [0.0, 8.2096, 8.2096], [0.0, 10.262, 10.262], [2.0524, 8.2096, 10.262], [2.0524, 10.262, 8.2096], [4.1048, 0.0, 0.0], [4.1048, 2.0524, 2.0524], [6.1572, 0.0, 2.0524], [6.1572, 2.0524, 0.0], [4.1048, 0.0, 4.1048], [4.1048, 2.0524, 6.1572], [6.1572, 0.0, 6.1572], [6.1572, 2.0524, 4.1048], [4.1048, 0.0, 8.2096], [4.1048, 2.0524, 10.262], [6.1572, 0.0, 10.262], [6.1572, 2.0524, 8.2096], [4.1048, 4.1048, 0.0], [4.1048, 6.1572, 2.0524], [6.1572, 4.1048, 2.0524], [6.1572, 6.1572, 0.0], [4.1048, 4.1048, 4.1048], [4.1048, 6.1572, 6.1572], [6.1572, 4.1048, 6.1572], [6.1572, 6.1572, 4.1048], [4.1048, 4.1048, 8.2096], [4.1048, 6.1572, 10.262], [6.1572, 4.1048, 10.262], [6.1572, 6.1572, 8.2096], [4.1048, 8.2096, 0.0], [4.1048, 10.262, 2.0524], [6.1572, 8.2096, 2.0524], [6.1572, 10.262, 0.0], [4.1048, 8.2096, 4.1048], [4.1048, 10.262, 6.1572], [6.1572, 8.2096, 6.1572], [6.1572, 10.262, 4.1048], [4.1048, 8.2096, 8.2096], [4.1048, 10.262, 10.262], [6.1572, 8.2096, 10.262], [6.1572, 10.262, 8.2096], [8.2096, 0.0, 0.0], [8.2096, 2.0524, 2.0524], [10.262, 0.0, 2.0524], [10.262, 2.0524, 0.0], [8.2096, 0.0, 4.1048], [8.2096, 2.0524, 6.1572], [10.262, 0.0, 6.1572], [10.262, 2.0524, 4.1048], [8.2096, 0.0, 8.2096], [8.2096, 2.0524, 10.262], [10.262, 0.0, 10.262], [10.262, 2.0524, 8.2096], [8.2096, 4.1048, 0.0], [8.2096, 6.1572, 2.0524], [10.262, 4.1048, 2.0524], [10.262, 6.1572, 0.0], [8.2096, 4.1048, 4.1048], [8.2096, 6.1572, 6.1572], [10.262, 4.1048, 6.1572], [10.262, 6.1572, 4.1048], [8.2096, 4.1048, 8.2096], [8.2096, 6.1572, 10.262], [10.262, 4.1048, 10.262], [10.262, 6.1572, 8.2096], [8.2096, 8.2096, 0.0], [8.2096, 10.262, 2.0524], [10.262, 8.2096, 2.0524], [10.262, 10.262, 0.0], [8.2096, 8.2096, 4.1048], [8.2096, 10.262, 6.1572], [10.262, 8.2096, 6.1572], [10.262, 10.262, 4.1048], [8.2096, 8.2096, 8.2096], [8.2096, 10.262, 10.262], [10.262, 8.2096, 10.262], [10.262, 10.262, 8.2096]]}, "relaxed_by_dft_angstrom": {"symbols": ["Ag", "Ag", "Ag", "Ag", "Ag", "Ag", "Ag", "Ag", "Ag", "Ag", "Ag", "Ag", "Ag", "Ag", "Ag", "Ag", "Ag", "Ag", "Ag", "Ag", "Ag", "Ag", "Ag", "Ag", "Ag", "Ag", "Ag", "Ag", "Ag", "Ag", "Ag", "Ag", "Ag", "Ag", "Ag", "Ag", "Ag", "Ag", "Ag", "Ag", "Ag", "Ag", "Ag", "Ag", "Ag", "Ag", "Ag", "Ag", "Ag", "Ag", "Ag", "Ag", "Ag", "Ag", "Ag", "Ag", "Ag", "Ag", "Ag", "Ag", "Ag", "Ag", "Ag", "Ag", "Ag", "Ag", "Ag", "Ag", "Ag", "Ag", "Ag", "Ag", "Ag", "Ag", "Ag", "Ag", "Ag", "Ag", "Ag", "Ag", "Ag", "Ag", "Ag", "Ag", "Ag", "Ag", "Ag", "Ag", "Ag", "Ag", "Ag", "Ag", "Ag", "Ag", "Ag", "Ag", "Ag", "Ag", "Ag", "Ag", "Ag", "Ag", "Ag", "Ag", "Ag", "Ag", "Ag", "Ag"], "cell": [[12.3144, 0.0, 0.0], [0.0, 12.3144, 0.0], [0.0, 0.0, 12.3144]], "positions": [[0.0, 0.0, 0.0], [0.0, 2.0524, 2.0524], [2.0524, 0.0, 2.0524], [2.0524, 2.0524, 0.0], [0.0, 0.0, 4.1048], [0.0, 2.0524, 6.1572], [2.0524, 0.0, 6.1572], [2.0524, 2.0524, 4.1048], [0.0, 0.0, 8.2096], [0.0, 2.0524, 10.262], [2.0524, 0.0, 10.262], [2.0524, 2.0524, 8.2096], [0.0, 4.1048, 0.0], [0.0, 6.1572, 2.0524], [2.0524, 4.1048, 2.0524], [2.0524, 6.1572, 0.0], [0.0, 4.1048, 4.1048], [0.0, 6.1572, 6.1572], [2.0524, 4.1048, 6.1572], [2.0524, 6.1572, 4.1048], [0.0, 4.1048, 8.2096], [0.0, 6.1572, 10.262], [2.0524, 4.1048, 10.262], [2.0524, 6.1572, 8.2096], [0.0, 8.2096, 0.0], [0.0, 10.262, 2.0524], [2.0524, 8.2096, 2.0524], [2.0524, 10.262, 0.0], [0.0, 8.2096, 4.1048], [0.0, 10.262, 6.1572], [2.0524, 8.2096, 6.1572], [2.0524, 10.262, 4.1048], [0.0, 8.2096, 8.2096], [0.0, 10.262, 10.262], [2.0524, 8.2096, 10.262], [2.0524, 10.262, 8.2096], [4.1048, 0.0, 0.0], [4.1048, 2.0524, 2.0524], [6.1572, 0.0, 2.0524], [6.1572, 2.0524, 0.0], [4.1048, 0.0, 4.1048], [4.1048, 2.0524, 6.1572], [6.1572, 0.0, 6.1572], [6.1572, 2.0524, 4.1048], [4.1048, 0.0, 8.2096], [4.1048, 2.0524, 10.262], [6.1572, 0.0, 10.262], [6.1572, 2.0524, 8.2096], [4.1048, 4.1048, 0.0], [4.1048, 6.1572, 2.0524], [6.1572, 4.1048, 2.0524], [6.1572, 6.1572, 0.0], [4.1048, 4.1048, 4.1048], [4.1048, 6.1572, 6.1572], [6.1572, 4.1048, 6.1572], [6.1572, 6.1572, 4.1048], [4.1048, 4.1048, 8.2096], [4.1048, 6.1572, 10.262], [6.1572, 4.1048, 10.262], [6.1572, 6.1572, 8.2096], [4.1048, 8.2096, 0.0], [4.1048, 10.262, 2.0524], [6.1572, 8.2096, 2.0524], [6.1572, 10.262, 0.0], [4.1048, 8.2096, 4.1048], [4.1048, 10.262, 6.1572], [6.1572, 8.2096, 6.1572], [6.1572, 10.262, 4.1048], [4.1048, 8.2096, 8.2096], [4.1048, 10.262, 10.262], [6.1572, 8.2096, 10.262], [6.1572, 10.262, 8.2096], [8.2096, 0.0, 0.0], [8.2096, 2.0524, 2.0524], [10.262, 0.0, 2.0524], [10.262, 2.0524, 0.0], [8.2096, 0.0, 4.1048], [8.2096, 2.0524, 6.1572], [10.262, 0.0, 6.1572], [10.262, 2.0524, 4.1048], [8.2096, 0.0, 8.2096], [8.2096, 2.0524, 10.262], [10.262, 0.0, 10.262], [10.262, 2.0524, 8.2096], [8.2096, 4.1048, 0.0], [8.2096, 6.1572, 2.0524], [10.262, 4.1048, 2.0524], [10.262, 6.1572, 0.0], [8.2096, 4.1048, 4.1048], [8.2096, 6.1572, 6.1572], [10.262, 4.1048, 6.1572], [10.262, 6.1572, 4.1048], [8.2096, 4.1048, 8.2096], [8.2096, 6.1572, 10.262], [10.262, 4.1048, 10.262], [10.262, 6.1572, 8.2096], [8.2096, 8.2096, 0.0], [8.2096, 10.262, 2.0524], [10.262, 8.2096, 2.0524], [10.262, 10.262, 0.0], [8.2096, 8.2096, 4.1048], [8.2096, 10.262, 6.1572], [10.262, 8.2096, 6.1572], [10.262, 10.262, 4.1048], [8.2096, 8.2096, 8.2096], [8.2096, 10.262, 10.262], [10.262, 8.2096, 10.262], [10.262, 10.262, 8.2096]]}}, {"cell": "grain with one In", "site": "in place of one Ag, 12 neighbours at 2.93 Å and the next at 4.12", "energy_from_the_grain_eV": 0.0, "k_mesh": [6, 6, 6], "energy_eV": -819233.6001121821, "stress_GPa": [[-0.1954, -0.0, -0.0], [-0.0, -0.1954, -0.0], [-0.0, -0.0, -0.1954]], "total_site_moment_bohr_magnetons": 0.0, "start_made_by": "relaxation in the learned potential PET-OMat", "start_angstrom": {"symbols": ["In", "Ag", "Ag", "Ag", "Ag", "Ag", "Ag", "Ag", "Ag", "Ag", "Ag", "Ag", "Ag", "Ag", "Ag", "Ag", "Ag", "Ag", "Ag", "Ag", "Ag", "Ag", "Ag", "Ag", "Ag", "Ag", "Ag", "Ag", "Ag", "Ag", "Ag", "Ag", "Ag", "Ag", "Ag", "Ag", "Ag", "Ag", "Ag", "Ag", "Ag", "Ag", "Ag", "Ag", "Ag", "Ag", "Ag", "Ag", "Ag", "Ag", "Ag", "Ag", "Ag", "Ag", "Ag", "Ag", "Ag", "Ag", "Ag", "Ag", "Ag", "Ag", "Ag", "Ag", "Ag", "Ag", "Ag", "Ag", "Ag", "Ag", "Ag", "Ag", "Ag", "Ag", "Ag", "Ag", "Ag", "Ag", "Ag", "Ag", "Ag", "Ag", "Ag", "Ag", "Ag", "Ag", "Ag", "Ag", "Ag", "Ag", "Ag", "Ag", "Ag", "Ag", "Ag", "Ag", "Ag", "Ag", "Ag", "Ag", "Ag", "Ag", "Ag", "Ag", "Ag", "Ag", "Ag", "Ag"], "cell": [[12.3144, 0.0, 0.0], [0.0, 12.3144, 0.0], [0.0, 0.0, 12.3144]], "positions": [[0.001142, 0.002503, 0.005775], [0.001142, 2.074258, 2.07753], [2.072896, 0.002503, 2.07753], [2.072896, 2.074258, 0.005775], [0.001142, 0.002503, 4.124299], [0.001142, 2.058694, 6.162975], [2.057332, 0.002503, 6.162975], [2.058143, 2.059505, 4.117326], [0.001142, 0.002503, 8.201651], [0.001142, 2.074258, 10.24842], [2.072896, 0.002503, 10.24842], [2.058143, 2.059505, 8.208624], [0.001142, 4.121027, 0.005775], [0.001142, 6.159703, 2.061966], [2.058143, 4.114054, 2.062777], [2.057332, 6.159703, 0.005775], [0.001142, 4.111955, 4.115227], [0.001142, 6.159703, 6.162975], [2.055288, 4.109951, 6.162975], [2.055288, 6.159703, 4.113223], [0.001142, 4.111955, 8.210724], [0.001142, 6.159703, 10.263984], [2.058143, 4.114054, 10.263173], [2.055288, 6.159703, 8.212728], [0.001142, 8.198379, 0.005775], [0.001142, 10.245149, 2.07753], [2.058143, 8.205352, 2.062777], [2.072896, 10.245149, 0.005775], [0.001142, 8.207452, 4.115227], [0.001142, 10.260712, 6.162975], [2.055288, 8.209456, 6.162975], [2.058143, 10.259901, 4.117326], [0.001142, 8.207452, 8.210724], [0.001142, 10.245149, 10.24842], [2.058143, 8.205352, 10.263173], [2.058143, 10.259901, 8.208624], [4.119666, 0.002503, 0.005775], [4.112692, 2.059505, 2.062777], [6.158342, 0.002503, 2.061966], [6.158342, 2.058694, 0.005775], [4.110593, 0.002503, 4.115227], [4.108589, 2.05665, 6.162975], [6.158342, 0.002503, 6.162975], [6.158342, 2.05665, 4.113223], [4.110593, 0.002503, 8.210724], [4.112692, 2.059505, 10.263173], [6.158342, 0.002503, 10.263984], [6.158342, 2.05665, 8.212728], [4.110593, 4.111955, 0.005775], [4.108589, 6.159703, 2.059922], [6.158342, 4.109951, 2.059922], [6.158342, 6.159703, 0.005775], [4.108372, 4.109734, 4.113006], [4.107149, 6.159703, 6.162975], [6.158342, 4.108511, 6.162975], [6.158342, 6.159703, 4.111783], [4.108372, 4.109734, 8.212944], [4.108589, 6.159703, 10.266028], [6.158342, 4.109951, 10.266028], [6.158342, 6.159703, 8.214167], [4.110593, 8.207452, 0.005775], [4.112692, 10.259901, 2.062777], [6.158342, 8.209456, 2.059922], [6.158342, 10.260712, 0.005775], [4.108372, 8.209672, 4.113006], [4.108589, 10.262756, 6.162975], [6.158342, 8.210895, 6.162975], [6.158342, 10.262756, 4.113223], [4.108372, 8.209672, 8.212944], [4.112692, 10.259901, 10.263173], [6.158342, 8.209456, 10.266028], [6.158342, 10.262756, 8.212728], [8.197017, 0.002503, 0.005775], [8.203991, 2.059505, 2.062777], [10.243787, 0.002503, 2.07753], [10.243787, 2.074258, 0.005775], [8.20609, 0.002503, 4.115227], [8.208094, 2.05665, 6.162975], [10.259351, 0.002503, 6.162975], [10.25854, 2.059505, 4.117326], [8.20609, 0.002503, 8.210724], [8.203991, 2.059505, 10.263173], [10.243787, 0.002503, 10.24842], [10.25854, 2.059505, 8.208624], [8.20609, 4.111955, 0.005775], [8.208094, 6.159703, 2.059922], [10.25854, 4.114054, 2.062777], [10.259351, 6.159703, 0.005775], [8.208311, 4.109734, 4.113006], [8.209534, 6.159703, 6.162975], [10.261395, 4.109951, 6.162975], [10.261395, 6.159703, 4.113223], [8.208311, 4.109734, 8.212944], [8.208094, 6.159703, 10.266028], [10.25854, 4.114054, 10.263173], [10.261395, 6.159703, 8.212728], [8.20609, 8.207452, 0.005775], [8.203991, 10.259901, 2.062777], [10.25854, 8.205352, 2.062777], [10.243787, 10.245149, 0.005775], [8.208311, 8.209672, 4.113006], [8.208094, 10.262756, 6.162975], [10.261395, 8.209456, 6.162975], [10.25854, 10.259901, 4.117326], [8.208311, 8.209672, 8.212944], [8.203991, 10.259901, 10.263173], [10.25854, 8.205352, 10.263173], [10.25854, 10.259901, 8.208624]]}, "relaxed_by_dft_angstrom": {"symbols": ["In", "Ag", "Ag", "Ag", "Ag", "Ag", "Ag", "Ag", "Ag", "Ag", "Ag", "Ag", "Ag", "Ag", "Ag", "Ag", "Ag", "Ag", "Ag", "Ag", "Ag", "Ag", "Ag", "Ag", "Ag", "Ag", "Ag", "Ag", "Ag", "Ag", "Ag", "Ag", "Ag", "Ag", "Ag", "Ag", "Ag", "Ag", "Ag", "Ag", "Ag", "Ag", "Ag", "Ag", "Ag", "Ag", "Ag", "Ag", "Ag", "Ag", "Ag", "Ag", "Ag", "Ag", "Ag", "Ag", "Ag", "Ag", "Ag", "Ag", "Ag", "Ag", "Ag", "Ag", "Ag", "Ag", "Ag", "Ag", "Ag", "Ag", "Ag", "Ag", "Ag", "Ag", "Ag", "Ag", "Ag", "Ag", "Ag", "Ag", "Ag", "Ag", "Ag", "Ag", "Ag", "Ag", "Ag", "Ag", "Ag", "Ag", "Ag", "Ag", "Ag", "Ag", "Ag", "Ag", "Ag", "Ag", "Ag", "Ag", "Ag", "Ag", "Ag", "Ag", "Ag", "Ag", "Ag", "Ag"], "cell": [[12.3144, 0.0, 0.0], [0.0, 12.3144, 0.0], [0.0, 0.0, 12.3144]], "positions": [[0.001142, 0.002503, 0.005775], [0.001142, 2.074258, 2.07753], [2.072896, 0.002503, 2.07753], [2.072896, 2.074258, 0.005775], [0.001142, 0.002503, 4.124299], [0.001142, 2.058694, 6.162975], [2.057332, 0.002503, 6.162975], [2.058144, 2.059505, 4.117326], [0.001142, 0.002503, 8.201651], [0.001142, 2.074258, 10.24842], [2.072896, 0.002503, 10.24842], [2.058144, 2.059505, 8.208624], [0.001142, 4.121027, 0.005775], [0.001142, 6.159703, 2.061966], [2.058144, 4.114054, 2.062777], [2.057332, 6.159703, 0.005775], [0.001142, 4.111955, 4.115227], [0.001142, 6.159703, 6.162975], [2.055288, 4.109951, 6.162975], [2.055288, 6.159703, 4.113223], [0.001142, 4.111955, 8.210724], [0.001142, 6.159703, 10.263984], [2.058144, 4.114054, 10.263173], [2.055288, 6.159703, 8.212728], [0.001142, 8.198379, 0.005775], [0.001142, 10.245148, 2.07753], [2.058144, 8.205352, 2.062777], [2.072896, 10.245148, 0.005775], [0.001142, 8.207452, 4.115227], [0.001142, 10.260712, 6.162975], [2.055288, 8.209456, 6.162975], [2.058144, 10.259901, 4.117326], [0.001142, 8.207452, 8.210724], [0.001142, 10.245148, 10.24842], [2.058144, 8.205352, 10.263173], [2.058144, 10.259901, 8.208624], [4.119666, 0.002503, 0.005775], [4.112693, 2.059505, 2.062777], [6.158342, 0.002503, 2.061966], [6.158342, 2.058694, 0.005775], [4.110593, 0.002503, 4.115227], [4.108589, 2.05665, 6.162975], [6.158342, 0.002503, 6.162975], [6.158342, 2.05665, 4.113223], [4.110593, 0.002503, 8.210724], [4.112693, 2.059505, 10.263173], [6.158342, 0.002503, 10.263984], [6.158342, 2.05665, 8.212728], [4.110593, 4.111955, 0.005775], [4.108589, 6.159703, 2.059922], [6.158342, 4.109951, 2.059922], [6.158342, 6.159703, 0.005775], [4.108373, 4.109734, 4.113006], [4.10715, 6.159703, 6.162975], [6.158342, 4.108511, 6.162975], [6.158342, 6.159703, 4.111783], [4.108373, 4.109734, 8.212944], [4.108589, 6.159703, 10.266028], [6.158342, 4.109951, 10.266028], [6.158342, 6.159703, 8.214167], [4.110593, 8.207452, 0.005775], [4.112693, 10.259901, 2.062777], [6.158342, 8.209456, 2.059922], [6.158342, 10.260712, 0.005775], [4.108373, 8.209672, 4.113006], [4.108589, 10.262756, 6.162975], [6.158342, 8.210895, 6.162975], [6.158342, 10.262756, 4.113223], [4.108373, 8.209672, 8.212944], [4.112693, 10.259901, 10.263173], [6.158342, 8.209456, 10.266028], [6.158342, 10.262756, 8.212728], [8.197018, 0.002503, 0.005775], [8.203991, 2.059505, 2.062777], [10.243787, 0.002503, 2.07753], [10.243787, 2.074258, 0.005775], [8.20609, 0.002503, 4.115227], [8.208094, 2.05665, 6.162975], [10.259351, 0.002503, 6.162975], [10.25854, 2.059505, 4.117326], [8.20609, 0.002503, 8.210724], [8.203991, 2.059505, 10.263173], [10.243787, 0.002503, 10.24842], [10.25854, 2.059505, 8.208624], [8.20609, 4.111955, 0.005775], [8.208094, 6.159703, 2.059922], [10.25854, 4.114054, 2.062777], [10.259351, 6.159703, 0.005775], [8.208311, 4.109734, 4.113006], [8.209534, 6.159703, 6.162975], [10.261395, 4.109951, 6.162975], [10.261395, 6.159703, 4.113223], [8.208311, 4.109734, 8.212944], [8.208094, 6.159703, 10.266028], [10.25854, 4.114054, 10.263173], [10.261395, 6.159703, 8.212728], [8.20609, 8.207452, 0.005775], [8.203991, 10.259901, 2.062777], [10.25854, 8.205352, 2.062777], [10.243787, 10.245148, 0.005775], [8.208311, 8.209672, 4.113006], [8.208094, 10.262756, 6.162975], [10.261395, 8.209456, 6.162975], [10.25854, 10.259901, 4.117326], [8.208311, 8.209672, 8.212944], [8.203991, 10.259901, 10.263173], [10.25854, 8.205352, 10.263173], [10.25854, 10.259901, 8.208624]]}}, {"cell": "close-packed stack, pure, with no fault", "dft_version": "0.2.0", "k_mesh": [15, 15, 5], "energy_eV": -182494.56517566176, "stress_GPa": [[0.1023, 0.0, 0.0], [0.0, 0.1023, 0.0], [0.0, 0.0, -0.0302]], "total_site_moment_bohr_magnetons": 0.0, "start_made_by": "the ideal lattice", "start_angstrom": {"symbols": ["Ag", "Ag", "Ag", "Ag", "Ag", "Ag", "Ag", "Ag", "Ag", "Ag", "Ag", "Ag", "Ag", "Ag", "Ag", "Ag", "Ag", "Ag", "Ag", "Ag", "Ag", "Ag", "Ag", "Ag"], "cell": [[5.805347, -0.0, 0.0], [2.902673, 5.027578, 0.0], [0.0, 0.0, 14.220137]], "positions": [[0.0, 0.0, 0.0], [1.451337, 2.513789, 0.0], [2.902673, -0.0, 0.0], [4.35401, 2.513789, 0.0], [1.451337, 0.83793, 2.370023], [2.902673, 3.351718, 2.370023], [4.35401, 0.83793, 2.370023], [5.805347, 3.351718, 2.370023], [2.902673, 1.675859, 4.740046], [4.35401, 4.189648, 4.740046], [5.805347, 1.675859, 4.740046], [7.256683, 4.189648, 4.740046], [4.35401, 2.513789, 7.110069], [2.902673, 0.0, 7.110069], [1.451337, 2.513789, 7.110069], [-0.0, 0.0, 7.110069], [5.805347, 3.351718, 9.480091], [4.35401, 0.83793, 9.480091], [2.902673, 3.351718, 9.480091], [1.451337, 0.83793, 9.480091], [7.256683, 4.189648, 11.850114], [5.805347, 1.675859, 11.850114], [4.35401, 4.189648, 11.850114], [2.902673, 1.675859, 11.850114]]}, "relaxed_by_dft_angstrom": {"symbols": ["Ag", "Ag", "Ag", "Ag", "Ag", "Ag", "Ag", "Ag", "Ag", "Ag", "Ag", "Ag", "Ag", "Ag", "Ag", "Ag", "Ag", "Ag", "Ag", "Ag", "Ag", "Ag", "Ag", "Ag"], "cell": [[5.805347, 0.0, 0.0], [2.902673, 5.027578, 0.0], [0.0, 0.0, 14.220137]], "positions": [[-0.0, -0.0, 0.0], [1.451336, 2.513789, 0.0], [2.902674, -0.0, 0.0], [4.35401, 2.513789, 0.0], [1.451337, 0.837929, 2.370023], [2.902673, 3.351718, 2.370023], [4.35401, 0.837929, 2.370023], [5.805347, 3.351718, 2.370023], [2.902673, 1.675859, 4.740046], [4.35401, 4.189648, 4.740046], [5.805347, 1.675859, 4.740046], [7.256683, 4.189648, 4.740046], [4.35401, 2.513789, 7.110069], [2.902674, -0.0, 7.110069], [1.451336, 2.513789, 7.110069], [-0.0, -0.0, 7.110069], [5.805347, 3.351718, 9.480091], [4.35401, 0.837929, 9.480091], [2.902673, 3.351718, 9.480091], [1.451337, 0.837929, 9.480091], [7.256683, 4.189648, 11.850114], [5.805347, 1.675859, 11.850114], [4.35401, 4.189648, 11.850114], [2.902673, 1.675859, 11.850114]]}}, {"cell": "close-packed stack, pure, with a fault", "dft_version": "0.2.0", "k_mesh": [15, 15, 5], "energy_eV": -182494.53199913597, "stress_GPa": [[0.1084, -0.0008, 0.0215], [-0.0008, 0.1075, -0.0124], [0.0215, -0.0124, -0.2204]], "total_site_moment_bohr_magnetons": 0.0, "start_made_by": "the ideal lattice", "start_angstrom": {"symbols": ["Ag", "Ag", "Ag", "Ag", "Ag", "Ag", "Ag", "Ag", "Ag", "Ag", "Ag", "Ag", "Ag", "Ag", "Ag", "Ag", "Ag", "Ag", "Ag", "Ag", "Ag", "Ag", "Ag", "Ag"], "cell": [[5.805347, -0.0, 0.0], [2.902673, 5.027578, 0.0], [-1.451337, 0.83793, 14.220137]], "positions": [[0.0, 0.0, 0.0], [1.451337, 2.513789, 0.0], [2.902673, -0.0, 0.0], [4.35401, 2.513789, 0.0], [1.451337, 0.83793, 2.370023], [2.902673, 3.351718, 2.370023], [4.35401, 0.83793, 2.370023], [5.805347, 3.351718, 2.370023], [2.902673, 1.675859, 4.740046], [4.35401, 4.189648, 4.740046], [5.805347, 1.675859, 4.740046], [7.256683, 4.189648, 4.740046], [4.35401, 2.513789, 7.110069], [5.805347, 5.027578, 7.110069], [1.451337, 2.513789, 7.110069], [2.902673, 5.027578, 7.110069], [5.805347, 3.351718, 9.480091], [4.35401, 0.83793, 9.480091], [2.902673, 3.351718, 9.480091], [1.451337, 0.83793, 9.480091], [1.451337, 4.189648, 11.850114], [0.0, 1.675859, 11.850114], [4.35401, 4.189648, 11.850114], [2.902673, 1.675859, 11.850114]]}, "relaxed_by_dft_angstrom": {"symbols": ["Ag", "Ag", "Ag", "Ag", "Ag", "Ag", "Ag", "Ag", "Ag", "Ag", "Ag", "Ag", "Ag", "Ag", "Ag", "Ag", "Ag", "Ag", "Ag", "Ag", "Ag", "Ag", "Ag", "Ag"], "cell": [[5.805347, 0.0, 0.0], [2.902673, 5.027578, 0.0], [-1.451337, 0.83793, 14.220137]], "positions": [[-0.00011, 6.3e-05, 0.003446], [1.451227, 2.513852, 0.003446], [2.902564, 6.3e-05, 0.003446], [4.3539, 2.513852, 0.003446], [1.451288, 0.837958, 2.375123], [2.902624, 3.351747, 2.375123], [4.353961, 0.837958, 2.375123], [5.805298, 3.351747, 2.375123], [2.902654, 1.67587, 4.741737], [4.353991, 4.189659, 4.741737], [5.805328, 1.67587, 4.741737], [7.256664, 4.189659, 4.741737], [4.354029, 2.513778, 7.108378], [5.805366, 5.027567, 7.108378], [1.451356, 2.513778, 7.108378], [2.902692, 5.027567, 7.108378], [5.805396, 3.35169, 9.474992], [4.354059, 0.837901, 9.474992], [2.902722, 3.35169, 9.474992], [1.451386, 0.837901, 9.474992], [1.451446, 4.189585, 11.846668], [0.00011, 1.675796, 11.846668], [4.35412, 4.189585, 11.846668], [2.902783, 1.675796, 11.846668]]}}, {"cell": "close-packed stack, one In, with no fault", "k_mesh": [15, 15, 5], "energy_eV": -180502.68305906156, "stress_GPa": [[0.1176, 0.0, -0.0], [0.0, 0.1176, -0.0], [-0.0, -0.0, -0.1723]], "total_site_moment_bohr_magnetons": 0.0, "start_made_by": "the ideal lattice", "start_angstrom": {"symbols": ["In", "Ag", "Ag", "Ag", "Ag", "Ag", "Ag", "Ag", "Ag", "Ag", "Ag", "Ag", "Ag", "Ag", "Ag", "Ag", "Ag", "Ag", "Ag", "Ag", "Ag", "Ag", "Ag", "Ag"], "cell": [[5.823731, -0.0, -0.0], [2.911866, 5.043499, -0.0], [0.0, 0.0, 14.26517]], "positions": [[0.0, 0.0, 0.0], [1.455933, 2.52175, -0.0], [2.911866, -0.0, -0.0], [4.367799, 2.52175, -0.0], [1.455933, 0.840583, 2.377528], [2.911866, 3.362333, 2.377528], [4.367799, 0.840583, 2.377528], [5.823731, 3.362333, 2.377528], [2.911866, 1.681166, 4.755057], [4.367799, 4.202916, 4.755057], [5.823731, 1.681166, 4.755057], [7.279664, 4.202916, 4.755057], [4.367799, 2.52175, 7.132585], [2.911866, 0.0, 7.132585], [1.455933, 2.52175, 7.132585], [-0.0, 0.0, 7.132585], [5.823731, 3.362333, 9.510114], [4.367799, 0.840583, 9.510114], [2.911866, 3.362333, 9.510114], [1.455933, 0.840583, 9.510114], [7.279664, 4.202916, 11.887642], [5.823731, 1.681166, 11.887642], [4.367799, 4.202916, 11.887642], [2.911866, 1.681166, 11.887642]]}, "relaxed_by_dft_angstrom": {"symbols": ["In", "Ag", "Ag", "Ag", "Ag", "Ag", "Ag", "Ag", "Ag", "Ag", "Ag", "Ag", "Ag", "Ag", "Ag", "Ag", "Ag", "Ag", "Ag", "Ag", "Ag", "Ag", "Ag", "Ag"], "cell": [[5.823731, 0.0, 0.0], [2.911866, 5.043499, 0.0], [0.0, 0.0, 14.26517]], "positions": [[0.0, 0.0, 0.0], [1.455933, 2.52175, 0.0], [2.911866, 0.0, 0.0], [4.367799, 2.52175, 0.0], [1.465127, 0.845892, 2.412881], [2.911866, 3.351716, 2.412881], [4.358604, 0.845892, 2.412881], [5.823732, 3.362333, 2.405093], [2.911866, 1.681166, 4.771725], [4.367736, 4.202952, 4.77035], [5.823731, 1.681094, 4.77035], [7.279727, 4.202952, 4.77035], [4.367799, 2.52175, 7.132585], [2.911866, 0.0, 7.132585], [1.455933, 2.52175, 7.132585], [0.0, 0.0, 7.132585], [5.823732, 3.362333, 9.493445], [4.367862, 0.840547, 9.49482], [2.911866, 3.362406, 9.49482], [1.45587, 0.840547, 9.49482], [7.27047, 4.197608, 11.852289], [5.823731, 1.691783, 11.852289], [4.376993, 4.197608, 11.852289], [2.911866, 1.681166, 11.860077]]}}, {"cell": "close-packed stack, one In in layer 1 from a fault", "k_mesh": [15, 15, 5], "energy_eV": -180502.67212413027, "stress_GPa": [[0.1731, -0.0009, -0.0125], [-0.0009, 0.172, 0.0072], [-0.0125, 0.0072, -0.297]], "total_site_moment_bohr_magnetons": 0.0, "start_made_by": "the ideal lattice", "start_angstrom": {"symbols": ["In", "Ag", "Ag", "Ag", "Ag", "Ag", "Ag", "Ag", "Ag", "Ag", "Ag", "Ag", "Ag", "Ag", "Ag", "Ag", "Ag", "Ag", "Ag", "Ag", "Ag", "Ag", "Ag", "Ag"], "cell": [[5.823731, -0.0, -0.0], [2.911866, 5.043499, -0.0], [-1.455933, 0.840583, 14.26517]], "positions": [[0.0, 0.0, 0.0], [1.455933, 2.52175, -0.0], [2.911866, -0.0, -0.0], [4.367799, 2.52175, -0.0], [1.455933, 0.840583, 2.377528], [2.911866, 3.362333, 2.377528], [4.367799, 0.840583, 2.377528], [5.823731, 3.362333, 2.377528], [2.911866, 1.681166, 4.755057], [4.367799, 4.202916, 4.755057], [5.823731, 1.681166, 4.755057], [7.279664, 4.202916, 4.755057], [4.367799, 2.52175, 7.132585], [5.823731, 5.043499, 7.132585], [1.455933, 2.52175, 7.132585], [2.911866, 5.043499, 7.132585], [5.823731, 3.362333, 9.510114], [4.367799, 0.840583, 9.510114], [2.911866, 3.362333, 9.510114], [1.455933, 0.840583, 9.510114], [1.455933, 4.202916, 11.887642], [-0.0, 1.681166, 11.887642], [4.367799, 4.202916, 11.887642], [2.911866, 1.681166, 11.887642]]}, "relaxed_by_dft_angstrom": {"symbols": ["In", "Ag", "Ag", "Ag", "Ag", "Ag", "Ag", "Ag", "Ag", "Ag", "Ag", "Ag", "Ag", "Ag", "Ag", "Ag", "Ag", "Ag", "Ag", "Ag", "Ag", "Ag", "Ag", "Ag"], "cell": [[5.823731, 0.0, 0.0], [2.911866, 5.043499, 0.0], [-1.455933, 0.840583, 14.26517]], "positions": [[-2.2e-05, 1.3e-05, -0.000153], [1.460415, 2.519162, 0.002195], [2.911899, 0.004996, 0.00332], [4.363488, 2.519223, 0.00332], [1.46387, 0.844957, 2.413881], [2.912047, 3.353272, 2.413881], [4.360576, 0.844753, 2.414373], [5.824217, 3.362052, 2.401402], [2.911964, 1.68111, 4.772503], [4.36818, 4.202696, 4.768957], [5.823839, 1.681424, 4.769979], [7.279495, 4.202694, 4.769979], [4.368073, 2.522266, 7.131743], [5.823421, 5.043003, 7.131743], [1.455591, 2.521947, 7.131836], [2.912072, 5.04338, 7.132416], [5.823259, 3.362605, 9.49353], [4.367468, 0.840774, 9.491253], [2.912052, 3.36244, 9.492888], [1.455933, 0.840368, 9.492888], [1.455787, 4.194001, 11.851556], [0.007647, 1.68575, 11.851556], [4.367407, 4.203142, 11.864521], [2.903562, 1.68596, 11.852137]]}}, {"cell": "close-packed stack, one In in layer 2 from a fault", "k_mesh": [15, 15, 5], "energy_eV": -180502.65909364528, "stress_GPa": [[0.1398, -0.0003, -0.0121], [-0.0003, 0.1394, 0.007], [-0.0121, 0.007, -0.3128]], "total_site_moment_bohr_magnetons": 0.0, "start_made_by": "the ideal lattice", "start_angstrom": {"symbols": ["Ag", "Ag", "Ag", "Ag", "In", "Ag", "Ag", "Ag", "Ag", "Ag", "Ag", "Ag", "Ag", "Ag", "Ag", "Ag", "Ag", "Ag", "Ag", "Ag", "Ag", "Ag", "Ag", "Ag"], "cell": [[5.823731, -0.0, -0.0], [2.911866, 5.043499, -0.0], [-1.455933, 0.840583, 14.26517]], "positions": [[0.0, 0.0, 0.0], [1.455933, 2.52175, -0.0], [2.911866, -0.0, -0.0], [4.367799, 2.52175, -0.0], [1.455933, 0.840583, 2.377528], [2.911866, 3.362333, 2.377528], [4.367799, 0.840583, 2.377528], [5.823731, 3.362333, 2.377528], [2.911866, 1.681166, 4.755057], [4.367799, 4.202916, 4.755057], [5.823731, 1.681166, 4.755057], [7.279664, 4.202916, 4.755057], [4.367799, 2.52175, 7.132585], [5.823731, 5.043499, 7.132585], [1.455933, 2.52175, 7.132585], [2.911866, 5.043499, 7.132585], [5.823731, 3.362333, 9.510114], [4.367799, 0.840583, 9.510114], [2.911866, 3.362333, 9.510114], [1.455933, 0.840583, 9.510114], [1.455933, 4.202916, 11.887642], [-0.0, 1.681166, 11.887642], [4.367799, 4.202916, 11.887642], [2.911866, 1.681166, 11.887642]]}, "relaxed_by_dft_angstrom": {"symbols": ["Ag", "Ag", "Ag", "Ag", "In", "Ag", "Ag", "Ag", "Ag", "Ag", "Ag", "Ag", "Ag", "Ag", "Ag", "Ag", "Ag", "Ag", "Ag", "Ag", "Ag", "Ag", "Ag", "Ag"], "cell": [[5.823731, 0.0, 0.0], [2.911866, 5.043499, 0.0], [-1.455933, 0.840583, 14.26517]], "positions": [[-0.009412, -0.005421, -0.028397], [1.455922, 2.532611, -0.028397], [2.921283, -0.005437, -0.029514], [4.367842, 2.521725, -0.022337], [1.456113, 0.840479, 2.377993], [2.912092, 3.362202, 2.381853], [4.367885, 0.840625, 2.381685], [5.823739, 3.362237, 2.381685], [2.920603, 1.685971, 4.787557], [4.368007, 4.192947, 4.787557], [5.815389, 1.685983, 4.788045], [7.279798, 4.202839, 4.780954], [4.367572, 2.52188, 7.147665], [5.823354, 5.043717, 7.144221], [1.456202, 2.521414, 7.144537], [2.912291, 5.043434, 7.144537], [5.824215, 3.362415, 9.505516], [4.367969, 0.840123, 9.505516], [2.911206, 3.362713, 9.508108], [1.455623, 0.840762, 9.506597], [1.455501, 4.203165, 11.872356], [-0.000419, 1.681408, 11.872078], [4.36767, 4.202921, 11.870944], [2.911797, 1.681275, 11.870944]]}}, {"cell": "close-packed stack, one In in layer 3 from a fault", "k_mesh": [15, 15, 5], "energy_eV": -180502.64990692431, "stress_GPa": [[0.1298, 0.001, -0.0113], [0.001, 0.1309, 0.0065], [-0.0113, 0.0065, -0.3618]], "total_site_moment_bohr_magnetons": 0.0, "start_made_by": "the ideal lattice", "start_angstrom": {"symbols": ["Ag", "Ag", "Ag", "Ag", "Ag", "Ag", "Ag", "Ag", "In", "Ag", "Ag", "Ag", "Ag", "Ag", "Ag", "Ag", "Ag", "Ag", "Ag", "Ag", "Ag", "Ag", "Ag", "Ag"], "cell": [[5.823731, -0.0, -0.0], [2.911866, 5.043499, -0.0], [-1.455933, 0.840583, 14.26517]], "positions": [[0.0, 0.0, 0.0], [1.455933, 2.52175, -0.0], [2.911866, -0.0, -0.0], [4.367799, 2.52175, -0.0], [1.455933, 0.840583, 2.377528], [2.911866, 3.362333, 2.377528], [4.367799, 0.840583, 2.377528], [5.823731, 3.362333, 2.377528], [2.911866, 1.681166, 4.755057], [4.367799, 4.202916, 4.755057], [5.823731, 1.681166, 4.755057], [7.279664, 4.202916, 4.755057], [4.367799, 2.52175, 7.132585], [5.823731, 5.043499, 7.132585], [1.455933, 2.52175, 7.132585], [2.911866, 5.043499, 7.132585], [5.823731, 3.362333, 9.510114], [4.367799, 0.840583, 9.510114], [2.911866, 3.362333, 9.510114], [1.455933, 0.840583, 9.510114], [1.455933, 4.202916, 11.887642], [-0.0, 1.681166, 11.887642], [4.367799, 4.202916, 11.887642], [2.911866, 1.681166, 11.887642]]}, "relaxed_by_dft_angstrom": {"symbols": ["Ag", "Ag", "Ag", "Ag", "Ag", "Ag", "Ag", "Ag", "In", "Ag", "Ag", "Ag", "Ag", "Ag", "Ag", "Ag", "Ag", "Ag", "Ag", "Ag", "Ag", "Ag", "Ag", "Ag"], "cell": [[5.823731, 0.0, 0.0], [2.911866, 5.043499, 0.0], [-1.455933, 0.840583, 14.26517]], "positions": [[7.1e-05, -4.1e-05, -0.013275], [1.456759, 2.521273, -0.01129], [2.911905, 0.000842, -0.009169], [4.36709, 2.521295, -0.009169], [1.446854, 0.835777, 2.350012], [2.911489, 3.372598, 2.350012], [4.376531, 0.835542, 2.350322], [5.823866, 3.362255, 2.357032], [2.911803, 1.681202, 4.756021], [4.367764, 4.202936, 4.756005], [5.823789, 1.681138, 4.756396], [7.279718, 4.20288, 4.756396], [4.376755, 2.526723, 7.162814], [5.823903, 5.033256, 7.162814], [1.447412, 2.526669, 7.163495], [2.912068, 5.043383, 7.155811], [5.823571, 3.362425, 9.522443], [4.36741, 0.840808, 9.518304], [2.912143, 3.361951, 9.519046], [1.456402, 0.840534, 9.519046], [1.456423, 4.203396, 11.883473], [-0.000171, 1.680501, 11.883473], [4.366984, 4.203386, 11.886366], [2.911702, 1.681261, 11.885327]]}}], "run_times": ["r²SCAN equation of state in the DFT code (1 atoms): 14 s on 16 vCPUs (Intel Xeon).", "vibrations with the learned potential PET-OMat (108 atoms): 63 s on 16 vCPUs (Intel Xeon).", "search for sites, and vibrations, with the learned potential PET-OMat (108 atoms): 110 s on 16 vCPUs (AMD EPYC).", "r²SCAN relaxation, 4 runs (24 to 108 atoms): 33 to 119 s each on 16 vCPUs (AMD EPYC).", "r²SCAN relaxation, 4 runs (24 atoms): 87 to 442 s each on 60 vCPUs (AMD EPYC).", "search for states of lower symmetry with the learned potential PET-OMat (24 atoms): 15 s on 16 vCPUs (AMD EPYC)."]}